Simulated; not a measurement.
{"formula": "SrGdYO4", "space_group": "Pnma", "property": "random alloy", "of": {"alloy": "Sr(Gd1-xYx)2O4", "x": 0.5}, "method": {"name": "r²SCAN on a special quasirandom cell of 56 atoms, at 0 K and without the entropy of mixing; the gap is HSE06's without spin–orbit coupling, from that cell's highest filled level to its lowest empty one", "program": "The DFT code, and icet 4.0 for the arrangement", "known_error": "In our tests on crystals other than halides to which it gave 4 to 6 eV, HSE06 missed 14 measured band gaps by 0.4 eV on average, nearly always too narrow, and 28 edges of absorption by as much, either way."}, "notes": ["The gap is that of one small arrangement, whose outermost levels may lie on a few atoms, so it can differ in a larger cell.", "r²SCAN can choose the wrong magnetic order for an end member, or give one to a crystal that really has none.", "In so small a cell the nearest of the shared sites are filled in an ordered way, and not at random.", "The distances are means over each shared site's 6 nearest atoms.", "Gd is spread evenly over 2 kinds of site, though real atoms may prefer one."], "values": {"band_gap_eV": 5.18, "mixing_energy_meV_per_atom": 1.0, "interaction_parameter_eV_per_shared_site": 0.014, "formation_energy_eV_per_atom": -3.567, "net_spin_moment_μB_per_atom": 0.0, "mean_sizes_of_spin_moments_in_atomic_spheres_μB": {"Gd": 6.84}, "density_g_per_cm3": 6.34, "volume_Å3_per_atom": 14.88, "volume_above_vegards_law_percent": 0.0, "mean_nearest_neighbour_distances_Å": {"Gd–O": 2.33, "Y–O": 2.29}}, "structure": {"cell": {"a": 10.107, "b": 3.44, "c": 11.986}, "sites": [["Sr", "4c", 0.2519, 0.25, 0.1491], [{"Gd": 0.5, "Y": 0.5}, "4c", 0.4207, 0.25, 0.3882], [{"Gd": 0.5, "Y": 0.5}, "4c", 0.424, 0.25, 0.8885], ["O", "4c", 0.0123, 0.25, 0.2839], ["O", "4c", 0.1277, 0.25, 0.5194], ["O", "4c", 0.2127, 0.25, 0.8224], ["O", "4c", 0.4259, 0.25, 0.5782]], "relaxed_in": "r²SCAN", "starting_structure": "one between the relaxed SrGd2O4 and SrY2O4, both begun in the structure of SrGd2O4, which is a measured one from the Crystallography Open Database"}, "ground_state": {"method": "r²SCAN", "program": "dft", "energy_above_hull_meV_per_atom": 1}, "notes_on_the_results": {"notes": ["The cell's spins were started in the antiferromagnetic order that was found for SrGd2O4. No other start was tried, so a lower state may exist, and a real alloy's spins may be disordered. The mixing energy is taken from each end member's own lowest state, which for SrY2O4 has no moments.", "The structure is the supercell's average, in SrGd2O4's symmetry, and the atoms lie up to 0.04 Å from its sites. A learned potential took the relaxation's first steps, and DFT finished it.", "The formation energy is relative to fcc Sr (ferromagnetic in r²SCAN, unlike the real metal; the moments lower that metal by about 8 meV per Sr atom), ferromagnetic hcp Gd, hcp Y (ferromagnetic in r²SCAN, unlike the real metal; the moments lower that metal by about 40 meV per Y atom) and O₂ molecules."]}, "run_times": {"this_property": ["The learned potential PET-OMat, first guess at the structure, which DFT may not use (28 atoms): 11 s on 4 vCPUs (AMD EPYC).", "r²SCAN single point, 14 runs (28 atoms, spin-polarised): from 27 s (24 k-points, light settings) to 2.5 min (108 k-points) on 4 vCPUs, summing to 11 min.", "r²SCAN single point, 44 runs (spin-polarised): from 8 s (28 atoms, 24 k-points, light settings) to 61 s (28 atoms, 108 k-points) on 16 vCPUs (AMD EPYC), summing to 11 min.", "r²SCAN relaxation, 2 runs (28 atoms, spin-polarised): 60 s (24 k-points, 5 steps) and 76 s (20 k-points, 6 steps) on 4 vCPUs (Intel Xeon 6975P-C).", "r²SCAN single point with band energies (28 atoms, 108 k-points, bands at 52 k-points, spin-polarised): 5.4 min on 4 vCPUs (Intel Xeon 6975P-C).", "r²SCAN single point with band energies (28 atoms, 108 k-points, bands at 4 k-points, spin-polarised): 36 s on 16 vCPUs (AMD EPYC).", "The learned potential PET-MAD, first guess at the structure, which DFT may not use (28 atoms): 17 s on 4 vCPUs (AMD EPYC).", "r²SCAN single point (28 atoms, 24 k-points, spin-polarised): 30 s on 4 vCPUs (AMD EPYC).", "r²SCAN single point, 2 runs: 12 s (28 atoms, 96 k-points) and 2.4 min (56 atoms, 54 k-points, spin-polarised) on 16 vCPUs (AMD EPYC).", "r²SCAN relaxation, 2 runs: 12 s (28 atoms, 24 k-points, 5 steps) and 75 s (56 atoms, 16 k-points, spin-polarised, 4 steps) on 16 vCPUs (AMD EPYC).", "r²SCAN single point with band energies, 3 runs: from 12 s (28 atoms, 24 k-points, bands at 66 k-points) to 5.7 min (56 atoms, 54 k-points, bands at 85 k-points, spin-polarised) on 16 vCPUs (AMD EPYC), summing to 8.4 min.", "r²SCAN single point with band energies (28 atoms, 24 k-points, bands at 4 k-points): 20 s on 4 vCPUs (AMD EPYC).", "The learned potential PET-OMat, relaxations of the shaken end members, with the choice of their supercell (56 atoms): 38 s on 4 vCPUs (AMD EPYC).", "icet and the learned potential PET-OMat, search for a special quasirandom structure, and its relaxation to start DFT from (56 atoms): 36 s on 4 vCPUs (AMD EPYC).", "HSE06 single point (56 atoms, 6 k-points, spin-polarised): 63 s on 32 vCPUs (AMD EPYC).", "Together these used 8.4 vCPU-hours.", "Its runs, timed or not, include those on its pure end members."]}}